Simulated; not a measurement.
{"material": "amorphous La₀.₈Zn₀.₂O₁.₄ on GaN", "family": "amorphous insulators on GaN and silicon carbide", "design": {"channel": "GaN", "host": "La", "guest": "Zn", "share": 0.2, "nitrogen": 0}, "what": "band alignment of amorphous La₀.₈Zn₀.₂O₁.₄ on GaN(0001)", "method": "The line-up is the mean of 10 stacks in r²SCAN, and the insulator's edges are the median of 6 vibrating cells in dielectric-dependent PBE0. All were quenched with the learned potential PET-MAD. The channel's edges are HSE06's, with spin–orbit coupling. The code is our DFT code, but for the channel's lattice and spin–orbit shift and the permittivity, which are VASP's. The interfaces are abrupt, with no interlayer. A stack has a gap if r²SCAN gives it over 0.3 eV at its one k-point. The others are averaged in, and the barriers are unsound if they are the majority. The optical permittivity is from r²SCAN in VASP.", "check_against_measurements": {"summary": "Barriers for holes were compared with 18 photoemission values from three groups, mostly of simple oxides on GaN. A change of insulator within one group's values was 0.63 eV off, against 1.03 eV for predicting no change, but among the metal oxides alone it was hardly better than predicting no change. Barriers for electrons failed the same check (1.6 eV off, no better than no change), and oxynitrides, the interface's own dipole and the other properties are unchecked.", "properties": {"barrier for holes": {"bar": "missed, with an error in a change of 0.63 eV, where 0.5 was allowed and predicting no change gives 1.03", "least_change_taken_as_resolved": "0.65 eV"}}, "failed": {"barrier for electrons": "an error in a change of 1.63 eV, against a bar of 0.50 and 1.60 for predicting no change"}}, "known_limit": "Against 12 measured cases on GaN and SiC, ten of this method's conduction edges were within about 0.8 eV, as often high as low. MgO's was about 3 eV too low, and that of an oxide of Al and Ti 1.5 eV too high. So a change in the barrier for electrons between insulators was no better than predicting none.", "caveats": ["By our own rule, a cell is partly crystallised if its cations' strongest Bragg peak is over half a perfect crystal's. Glassy ones have 0.15 to 0.4 of it, and some lie between.", "The hybrid's gaps of these glasses can miss those of real films by about 2 eV either way. Silica's is 9.9 eV against a measured 8.9 (Afanas'ev and Stesmans, 2000), and MgO's barriers on GaN are 2.3 eV for holes and 0.1 for electrons, against a measured 1.2 and 2.8 (Supardan and colleagues, 2019)."], "against_photoemission": "This very pair wasn't compared. In the check's La₂O₃ on GaN, the barrier for holes is 0.97 eV below one group's measured value. This design may miss by another amount.", "percent_of_stacks_with_a_gap": 100.0, "channel_gap_ev": 3.154, "values": {"electron_barrier_ev": 1.428, "hole_barrier_ev": 0.241, "insulator_gap_ev": 4.823, "density_g_cm3": 5.989, "optical_permittivity": 4.16}, "standard_errors_of_sampling": {"electron_barrier_ev": 0.127, "hole_barrier_ev": 0.121, "insulator_gap_ev": 0.046, "density_g_cm3": 0.05, "optical_permittivity": 0.031}, "partly_crystallised_but_counted_with_the_rest": {"stacks": "0 of 10", "cells_of_the_glass": "1 of 6"}, "definitions": "The barrier for holes is the channel's valence edge less the insulator's, and that for electrons is the insulator's conduction edge less the channel's. By our own rule, the glass's valence edge passes over one filled level for every 20 anions, which in oxides usually puts it 0.2 to 0.7 eV under the highest, and with nitrogen can put it further. Its conduction edge passes over up to as many empty levels that are spread over fewer than ten atoms.", "run_times": ["r²SCAN and HSE06 on the channel's crystal in our DFT code (4 atoms): 11 s on 16 vCPUs (Intel Xeon).", "melt, quench and vibrations of the glass with PET-MAD, 6 runs (96 atoms): 1,725 to 1,817 s each on 4 vCPUs (AMD EPYC).", "r²SCAN relaxation of the glass in our DFT code, 6 runs (96 atoms): 185 to 885 s each on 16 vCPUs (AMD EPYC).", "levels of the glass in our DFT code, once with HSE06 and twice with dielectric-dependent PBE0, 6 runs (96 atoms): 302 to 584 s each on 16 vCPUs (AMD EPYC, Intel Xeon).", "melt and quench of the insulator on the channel with PET-MAD, 10 runs (273 atoms): 921 to 1,652 s each on 16 vCPUs (AMD EPYC, Intel Xeon).", "r²SCAN relaxation of the stack in our DFT code, 10 runs (363 atoms): 417 to 1,070 s each on 16 vCPUs (AMD EPYC, Intel Xeon)."]}